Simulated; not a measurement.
{"formula": "Y4Pd2Cu", "space_group": "R-3m", "property": "Bader charges", "method": {"name": "r²SCAN, with Bader's analysis of the density", "program": "our DFT code", "known_error": "In our tests on over 100 crystals, our DFT code's and VASP's mean charges of an element differed by 0.01 e in the median, and by about 0.3 e at most, in perchlorates, where our DFT code's match a calculation with all the electrons."}, "notes": ["A Bader charge is not an oxidation state: in a salt it's usually smaller, and in an alloy it also counts how the atoms share the space.", "Our own script averages the atoms' charges, and gives any maximum of the density on a bond between two like atoms of a non-metal or metalloid to those atoms.", "Electrons between the atoms, as in an electride, count as an atom's unless the density has a maximum there."], "values": {"mean_charges_e": {"Y": 1.52, "Pd": -2.36, "Cu": -1.36}, "mean_basin_volumes_Å3": {"Y": 18.0, "Pd": 35.8, "Cu": 23.4}}, "structure": {"cell": {"a": 4.906, "c": 24.026}, "sites": [["Y", "6c", 0, 0, 0.125], ["Y", "6c", 0, 0, 0.3751], ["Pd", "6c", 0, 0, 0.2496], ["Cu", "3a", 0, 0, 0]], "relaxed_in": "r²SCAN", "starting_structure": "a calculated one from the Alexandria database"}, "ground_state": {"method": "r²SCAN", "program": "our DFT code", "energy_above_hull_meV_per_atom": 80, "magnetic_order": "none"}, "run_times": {"this_property": ["Our DFT code, r²SCAN single point with Bader charges (7 atoms, 500 k-points): 13 s on 4 vCPUs (AMD EPYC)."]}}